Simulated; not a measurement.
{"formula": "Zr3Pd4Ge2Si2", "space_group": "Immm", "property": "Bader charges", "method": {"name": "r²SCAN, with Bader's analysis of the density", "program": "our DFT code", "known_error": "In our tests on over 100 crystals, our DFT code's and VASP's mean charges of an element differed by 0.01 e in the median, and by about 0.3 e at most, in perchlorates, where our DFT code's match a calculation with all the electrons."}, "notes": ["Sites are numbered by element in the order of the structure's list, and are given only where an element's atoms differ by 0.05 e or more.", "A Bader charge is not an oxidation state: in a salt it's usually smaller, and in an alloy it also counts how the atoms share the space.", "Our own script averages the atoms' charges, and gives any maximum of the density on a bond between two like atoms of a non-metal or metalloid to those atoms.", "Electrons between the atoms, as in an electride, count as an atom's unless the density has a maximum there."], "structure": {"cell": {"a": 4.004, "b": 6.825, "c": 13.307}, "sites": [["Zr", "2a", 0, 0, 0], ["Zr", "4j", 0.5, 0, 0.3765], ["Pd", "8l", 0, 0.2973, 0.3215], ["Ge", "4h", 0, 0.194, 0.5], ["Si", "4i", 0, 0, 0.2135]], "relaxed_in": "r²SCAN", "starting_structure": "a calculated one from the Open Quantum Materials Database"}, "values": {"mean_charges_e": {"Zr": 1.62, "Pd": -0.84, "Ge": -0.93, "Si": 0.18}, "charges_of_unlike_sites_e": {"Zr1": 1.53, "Zr2": 1.66}, "mean_basin_volumes_Å3": {"Zr": 14.5, "Pd": 17.8, "Ge": 20.2, "Si": 13.4}}, "ground_state": {"method": "r²SCAN", "program": "our DFT code", "energy_above_hull_meV_per_atom": 15, "magnetic_order": "none"}, "run_times": {"this_property": ["Our DFT code, r²SCAN single point with Bader charges (11 atoms, 480 k-points): 42 s on 4 vCPUs (AMD EPYC)."]}}